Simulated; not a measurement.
{"formula": "TlCrS2", "space_group": "R3m", "property": "lattice thermal conductivity", "of": {"temperature_K": 600}, "method": {"name": "the phonons' Boltzmann equation by relaxation times, with three-phonon and isotope scattering but none by spins, and wave-like tunnelling between branches, on forces from r²SCAN", "program": "The DFT code and phono3py 4.13, with our own scripts for the force constants", "known_error": "In our tests near 300 K, some in PBEsol, crystals that were too anharmonic for this method or had imaginary modes came out at 0.3 to 4 times the measured value."}, "notes": ["The forces are those of the ferromagnetic state that was calculated, at 0 K. Heat that the spins carry is left out, and so is their scattering of phonons. That scattering would lower the lattice's part, above all where the spins are disordered. In our test at 300 K, MnF₂, MnO and MnTe, and NiO and Fe₂O₃ with a U, came out at 0.7 to 1.4 times their measured conductivities, but Cr₂O₃ at 3.4 times.", "Wavevectors q are in the reciprocal axes of the conventional cell.", "The vibrations are calculated without spin–orbit coupling, which can shift them with such heavy atoms.", "The remaining notes are on the crystal's structure and ground state.", "r²SCAN can choose the wrong magnetic order, or give one to a crystal that really has none."], "caution": "Some of these results are doubtful; see the notes after them.", "structure": {"cell": {"a": 3.598, "c": 22.183}, "sites": [["Tl", "3a", 0, 0, 0], ["Cr", "3a", 0, 0, 0.167], ["S", "3a", 0, 0, 0.5575], ["S", "3a", 0, 0, 0.7757]], "relaxed_in": "r²SCAN", "starting_structure": "a measured one from the Crystallography Open Database"}, "values": {"conductivity_W_per_m_K": null}, "ground_state": {"method": "r²SCAN", "program": "dft", "energy_above_hull_meV_per_atom": 10, "magnetic_order": "ferromagnetic", "kind_of_order_is_decided_in_this_method": false}, "notes_on_the_results": {"notes": ["The conductivity isn't settled, since the fitted force constants give imaginary phonons, among them one of 10i cm⁻¹ at q = (1/3, 1/3, 0) (in the Brillouin zone of R3m), moving the atoms mostly along c, with 100% of its kinetic energy on Tl, which may be the fit's error or a real instability.", "With the imaginary modes simply left out, phono3py gives 1.2 W/(m K) at 600 K, as a mean over directions, with principal values from 0.26 to 1.6. That is by relaxation times and tunnelling, and without four-phonon scattering. It may be far off, and counts as no value. In our test in DFT, five real crystals with modes of up to 110i cm⁻¹ came out at 0.3 to 1.9 times their measured conductivities.", "Its harmonic spectrum, by frozen waves, leaves it unsettled whether any mode is imaginary. The lowest came out at 10i cm⁻¹ at q = (1/3, 1/3, 0).", "The remaining notes are on the crystal's structure and ground state.", "The magnetic order is undecided, since the lowest states are too close to rank with confidence.", "The gap depends on the order: in r²SCAN and on the same k-points, another state, with opposed spins and no net moment, has a gap that is 0.21 eV wider.", "Calculated moments can open a gap as narrow as this crystal's in one that is really a metal, as r²SCAN's do in TaSe₂, though a real gap may also be wider."]}, "run_times": {"this_property": ["Drawing of randomly displaced supercells: 1 s on 4 vCPUs (AMD EPYC).", "r²SCAN single point, 154 runs (spin-polarised): from 10 s (16 atoms, 49 k-points) to 63 s (32 atoms, 4×4×4 k-mesh) on 16 vCPUs (AMD EPYC), summing to 60 min.", "phono3py, harmonic phonons, after a fit of force constants to given forces (4 atoms, 3,969 q-points): 18 s on 16 vCPUs (AMD EPYC).", "phono3py, phonon Boltzmann transport by relaxation times with three-phonon scattering, after a fit of force constants to given forces (4 atoms, 3,969 q-points): 4.6 min on 16 vCPUs (AMD EPYC).", "Together these used 17 vCPU-hours."]}}